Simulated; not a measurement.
{"material": "amorphous Sb₂₀Se₈₀", "nominal_atomic_percent": {"Sb": 20.0, "Se": 80.0}, "how_its_cells_were_made": "A learned potential (a NEP) made 4 melts of about 100 atoms. Molecular dynamics on the forces of r²SCAN+rVV10, by our DFT code at Γ and a low cutoff, cooled them from 1200 to 300 K at 14 K/ps, under 0.3 GPa. The same functional and build, without spin, then relaxed each glass's atoms and volume at 0 K. The load was chosen to bring six trial glasses near their measured densities when a learned potential cooled them. So fast a quench leaves more disorder than a real glass has, and keeps some of its melt's bonds. The composition may really crystallise or unmix.", "cell": "Number 2 of 4. One cell's values scatter about the glass's.", "atoms_in_the_cell": {"Sb": 20, "Se": 80}, "structure": {"method": "A quench on DFT's forces, last relaxed in r²SCAN+rVV10 by our DFT code.", "cubic_cell_side_angstrom": 14.452, "positions_angstrom": {"Sb": [[10.34, 2.6, 6.33], [7.77, 11.36, 0.28], [13.27, 8.38, 10.95], [8.53, 0.02, 8.18], [9.69, 0.44, 11.62], [4.04, 0.21, 3.27], [13.88, 3.39, 5.0], [1.51, 10.36, 1.99], [1.15, 9.96, 6.17], [5.54, 5.33, 0.08], [2.89, 5.4, 9.85], [2.03, 11.55, 11.63], [0.6, 6.98, 0.1], [4.85, 8.92, 10.6], [14.31, 6.49, 7.36], [10.63, 5.15, 9.69], [5.78, 11.75, 8.73], [10.16, 7.27, 13.4], [0.69, 0.66, 12.17], [0.98, 0.21, 7.56]], "Se": [[3.38, 10.81, 9.27], [4.95, 8.81, 6.15], [6.47, 9.22, 7.91], [9.64, 2.23, 8.97], [13.58, 5.58, 1.92], [11.77, 10.3, 12.03], [1.96, 13.85, 10.24], [1.06, 4.38, 2.42], [9.55, 4.79, 12.45], [6.38, 11.19, 3.79], [2.98, 13.1, 6.82], [14.08, 8.28, 4.8], [10.65, 3.48, 3.77], [3.12, 2.08, 4.91], [3.98, 2.32, 11.94], [4.39, 7.03, 1.78], [6.24, 14.2, 4.66], [8.54, 11.71, 6.28], [2.95, 3.03, 8.65], [3.51, 9.06, 12.9], [1.28, 2.7, 0.71], [12.91, 1.24, 10.8], [6.54, 10.89, 11.05], [12.89, 0.74, 2.37], [4.47, 3.19, 1.14], [1.62, 8.12, 3.54], [1.85, 8.08, 7.83], [1.64, 13.38, 1.45], [11.07, 0.04, 6.01], [10.67, 1.52, 2.53], [5.19, 3.49, 8.09], [12.86, 12.26, 11.4], [10.61, 6.27, 1.31], [10.82, 5.32, 6.85], [9.82, 12.94, 4.77], [4.05, 12.55, 13.02], [3.91, 5.42, 3.42], [1.3, 4.93, 5.88], [14.0, 11.6, 3.33], [14.28, 10.89, 8.21], [13.02, 6.57, 12.88], [6.75, 5.49, 10.81], [10.97, 7.73, 9.88], [6.33, 0.27, 9.76], [10.38, 13.52, 13.8], [14.29, 9.46, 0.22], [10.1, 10.27, 7.47], [9.03, 10.38, 2.37], [11.16, 9.79, 1.49], [2.73, 12.77, 4.48], [5.11, 5.6, 6.97], [7.69, 2.71, 6.08], [12.87, 2.65, 7.31], [12.96, 3.38, 11.82], [8.48, 6.6, 2.28], [11.25, 3.5, 13.48], [8.15, 5.69, 8.96], [0.95, 1.16, 4.84], [14.35, 12.81, 13.26], [7.3, 7.7, 11.66], [7.1, 14.44, 11.98], [10.5, 7.99, 4.52], [5.61, 2.25, 13.69], [8.4, 13.87, 0.61], [9.84, 13.0, 9.84], [13.44, 12.93, 7.4], [0.29, 5.41, 9.78], [12.33, 11.86, 1.71], [7.37, 4.59, 1.83], [6.37, 8.86, 4.3], [1.98, 7.56, 11.86], [5.86, 5.19, 4.77], [13.57, 1.89, 0.39], [3.03, 4.49, 12.29], [2.98, 14.3, 14.19], [9.2, 6.9, 6.05], [5.48, 11.42, 1.6], [11.6, 9.72, 5.86], [7.28, 1.76, 4.0], [7.55, 7.66, 14.04]]}}, "density": {"method": "The volume that r²SCAN+rVV10 gave in our DFT code, after its own quench.", "known_error": "It wasn't checked against measurements of glasses with Sb or Te.", "g_per_cm3": 4.81}, "thermal_conductivity": {"method": "Calculated by the harmonic theory of Allen and Feldman, in r²SCAN+rVV10 without spin, by our plane-wave PAW DFT code. That relaxed the cell's atoms again at its volume, to 0.003 eV/Å, and found its force constants by perturbation theory, at 300 eV and Γ. They were interpolated to 4×4×4 wavevectors, with the long-ranged forces of the Born charges. A mode's diffusivity sums its couplings to the others by the heat flux, and we gave that sum's delta function a Gaussian's standard deviation of 0.33 meV, which is four spacings of the lower half of the modes. The modes have Bose–Einstein statistics, and the structure is frozen at every temperature. Anharmonicity, the long free paths of sound waves, any electrons' heat and a film's interfaces are left out.", "known_error": "It usually reads low, and it failed its check on changes. For about 35 chalcogenide glasses and films at room temperature, it gave a median of about 0.75 of the measured value, and 0.6 to 1.15 for eight in ten. Most bulk selenides read about 0.7, as did Ge₂Sb₂Te₅, the best-measured film, while one laboratory's films and two Te-rich glasses mostly read high. It followed the changes among bulk Ge–Ga–Se glasses, but among like tellurides it did worse than assuming none. Other temperatures are unchecked, and many such glasses soften or crystallise below 600 K. Those checks were on cells that learned potentials had cooled, and none has tested cells that DFT cooled.", "cautions": ["Some of these results are doubtful; see the notes after them."], "at_300_k_w_per_m_k": 0.154, "along_x_y_and_z_at_300_k_w_per_m_k": [0.145, 0.163, 0.155], "by_temperature_w_per_m_k": {"100 K": 0.142, "150 K": 0.149, "200 K": 0.152, "250 K": 0.153, "300 K": 0.154, "400 K": 0.155, "500 K": 0.155, "600 K": 0.155}, "notes_on_the_results": {"cautions": ["In this cell, some interpolated modes away from Γ are imaginary, and are left out."]}}, "dielectric_response": {"method": "Perturbation theory in r²SCAN+rVV10 by our DFT code, on one shifted k-point, with the ions' part from the harmonic modes at Γ. One soft mode can dominate that part in a cell.", "known_error": "These weren't checked against measurements, and defect levels in a quenched cell's gap can inflate them. In 99 chalcogenide cells the electronic constant was a median 6% above that of a method in VASP, and the static one 9%. In this cell, the program warned that the k-points may be too few for this response.", "electronic_dielectric_constant": 10.6, "static_dielectric_constant": 19.9, "mean_born_charges_e": {"Sb": 3.17, "Se": -0.79}}, "run_times": ["r²SCAN+rVV10 relaxation, perturbation theory with a field and Allen–Feldman sums in our DFT code (100 atoms): 2,311 s on 16 vCPUs (Intel Xeon)."]}